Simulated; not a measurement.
{"formula": "Zr6Fe2Zn", "space_group": "Immm", "property": "relaxed structure and formation energy", "method": {"name": "r²SCAN", "program": "dft", "known_error": "On magnetic metals in our tests, it missed measured formation enthalpies by 0.08 eV per atom and volumes by 2% on average. Its competing phases and elements may have used any of our builds. Put on one zero, their energies agreed within 0.13 meV per atom in nine of ten, but about one magnetic run in fifty ended in another state."}, "notes": ["A learned potential took the relaxation's first steps, and DFT finished it. No distortion of lower symmetry was looked for, except any that an order of spins or orbitals brings, so the crystal may be unstable against one.", "The hull is built from a list of measured and predicted phases of these elements, in the same method. Most of those were relaxed by a learned potential and then loosely by DFT, which in a few left the potential's cell as it was.", "In our tests the cohesive energies of 22 transition metals missed by 0.4 eV per atom on average, and a compound carries its elements' errors in proportion.", "The states at the Fermi level are averaged over about 0.1 eV.", "A label such as Zr1 counts that element's sites, in the structure's order.", "The formation energy is relative to ω-Zr (lower in r²SCAN than its usual form), ferromagnetic bcc Fe and hcp Zn.", "Our list of phases has no other structure of this formula, so none was compared.", "r²SCAN puts the magnetic metals Cr, Fe and Co too low in energy beside many of their compounds, so one that has been made can seem unstable, most of all where that element is among its competing phases. In our tests, the formation energies of CoSb, Co₂P, Zr₂Co, HfCo₂, FeGe, FeSi and Cr₃Si lay about 0.1 to 0.2 eV per atom above measured ones, but those of Pt's alloys with Cr or Fe (CrPt₃, FePt, FePt₃ and Fe₃Pt) lay about as far below.", "r²SCAN can give a metal moments that are too large, or that the real one lacks, and can choose the wrong order."], "caution": "Some of these results are doubtful; see the notes after them.", "values": {"formation_energy_eV_per_atom": -0.016, "energy_above_hull_meV_per_atom": 122, "cohesive_energy_eV_per_atom": 5.01, "band_gap_eV": 0.0, "states_at_fermi_level_per_eV_per_atom": 0.76, "unenhanced_sommerfeld_coefficient_mJ_per_K2_per_mol_of_atoms": 1.8, "density_g_per_cm3": 6.77, "volume_Å3_per_atom": 19.73, "magnetic_order": "antiferromagnetic", "kind_of_order_is_decided_in_this_method": true, "net_moment_μB_per_formula_unit": 0.0, "dimensions_of_bonding": 3, "is_polar": false, "nearest_neighbours_Å": {"Fe–Fe": 2.34, "Zr–Fe": 2.53, "Zr–Zn": 2.84}, "neighbours": {"Zr1": "2 Fe at 2.53 and 2.96 Å, 2 Zn at 2.84 and 3.08 Å and 9 Zr at 3.14 to 3.43 Å", "Zr2": "3 Fe (1 at 2.54 and 2 at 2.78 Å), 1 Zn at 3.12 Å and 10 Zr at 3.14 to 3.53 Å", "Zr3": "3 Fe (2 at 2.69 and 1 at 2.74 Å), 2 Zn at 2.95 and 3.24 Å and 10 Zr at 3.27 to 3.59 Å", "Fe1": "8 Zr (2 at 2.53, 2 at 2.74 and 4 at 2.78 Å), 1 Zn at 2.86 Å and 1 Fe at 2.95 Å", "Fe2": "1 Fe at 2.34 Å and 8 Zr (2 at 2.54, 4 at 2.69 and 2 at 2.96 Å)", "Zn1": "12 Zr (4 at 3.08, 4 at 3.12 and 4 at 3.24 Å) [icosahedron]", "Zn2": "8 Zr (4 at 2.84 and 4 at 2.95 Å) and 2 Fe at 2.86 Å"}, "lowest_mixture_of_other_formulas": [{"formula": "Zr", "share_of_atoms": 0.444}, {"formula": "ZrFe2", "space_group": "Fd-3m", "share_of_atoms": 0.333, "formation_energy_eV_per_atom": -0.199, "structure_is_from": "the Materials Project"}, {"formula": "ZrZn", "space_group": "Pm-3m", "share_of_atoms": 0.222, "formation_energy_eV_per_atom": -0.322, "structure_is_from": "the Materials Project"}], "energy_above_that_mixture_meV_per_atom": 122}, "structure": {"cell": {"a": 8.502, "b": 8.665, "c": 9.642}, "sites": [["Zr", "8l", 0, 0.3019, 0.2342], ["Zr", "8m", 0.1923, 0, 0.1764], ["Zr", "8n", 0.2891, 0.3112, 0], ["Fe", "4g", 0, 0.1702, 0], ["Fe", "4i", 0, 0, 0.3786], ["Zn", "2b", 0, 0.5, 0.5], ["Zn", "2d", 0.5, 0, 0.5]], "relaxed_in": "r²SCAN", "before_relaxation": {"source": "a calculated one from the Alexandria database", "space_group": "Immm", "cell": {"a": 8.447, "b": 8.677, "c": 9.667}, "sites": [["Zr", "8l", 0, 0.3001, 0.2319], ["Zr", "8m", 0.1942, 0, 0.1737], ["Zr", "8n", 0.2973, 0.3151, 0], ["Fe", "4g", 0, 0.1706, 0], ["Fe", "4i", 0, 0, 0.3662], ["Zn", "2b", 0, 0.5, 0.5], ["Zn", "2d", 0.5, 0, 0.5]]}}, "notes_on_the_results": {"notes": ["In its magnetic order, a distortion strains the crystal by up to 0.3%, which is averaged out in the structure that is given."]}, "run_times": {"relaxation_and_ground_state": ["The learned potential PET-OMat, first guess at the structure, which DFT may not use (18 atoms): 11 s on 4 vCPUs (AMD EPYC).", "r²SCAN single point (18 atoms, 3×3×3 k-mesh, spin-polarised): 12 min on 4 vCPUs (Intel Xeon).", "r²SCAN single point, 2 runs (18 atoms, spin-polarised, light settings): 62 s (5×5×5 k-mesh) and 67 s (128 k-points) on 16 vCPUs (Intel Xeon).", "r²SCAN relaxation, 6 runs: from 21 s (18 atoms, 108 k-points, 9 steps) to 4.5 min (36 atoms, 64 k-points, spin-polarised, 7 steps) on 16 vCPUs, summing to 12 min.", "r²SCAN single point (18 atoms, 5×5×5 k-mesh, light settings): 19 s on 4 vCPUs (Intel Xeon).", "r²SCAN single point, 28 runs (spin-polarised): from 13 s (18 atoms, 128 k-points, light settings) to 2.2 min (36 atoms, 128 k-points) on 16 vCPUs, summing to 34 min.", "r²SCAN single point with band energies (36 atoms, 128 k-points, bands at 106 k-points, spin-polarised): 3.8 min on 16 vCPUs (Intel Xeon).", "Together these used 15 vCPU-hours."]}}